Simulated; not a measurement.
{"film": "amorphous In–Ga–Zn oxide (In:Ga:Zn = 1:2:1)", "defect": "one added H", "method": "Plane-wave PAW DFT in VASP 6.6.1, with the potentials In_d, Ga_d_GW, Zn, O and H, at 450 eV, in a periodic amorphous cell of about 72 metal atoms, made self-consistent at the one k-point (¼, ¼, ¼). Each run begins with a rough one in PBEsol, which in a charged cell gives a BRMIX warning, as it starts from neutral atoms. Every run is a single point at a structure that r²SCAN relaxed in our DFT code, in a cell that a learned potential had quenched. A defect's structure is a minimum from a search about one site. It needn't be the lowest there, nor its charge the stable one. The cell has one defect for about 100 O, and a uniform background cancels any charge. Its O are matched to the perfect film's by the least movement, which also names any vacant site, and a distance from the defect is from the nearest of that site and its H. r²SCAN and LAK are meta-GGAs, and HSE06 is a screened hybrid. A quadrupole coupling, as NMR sees it, is C_Q = eQV_zz/h, where V_zz is the largest principal value in size of the electric field gradient at the nucleus, with the atoms at rest and no spin. η is that tensor's asymmetry, from 0 to 1, and near 1 the sign of C_Q means little. Q is 2.85783 for ²H, −25.58 for ¹⁷O, 772 for ¹¹⁵In, 107 for ⁷¹Ga and 122 for ⁶⁷Zn, in mb (Pyykkö, Mol. Phys. 116, 1328, 2018), the last good to 8%. The cores are frozen, so their polarisation is left out. The atoms described are any H, any hydroxyl's O, the nearest metal to any H on metal and, where electrons are trapped, the nearby metal or pair of metals whose spheres gain most s electrons in r²SCAN. Beside an H, those must also match the metals that hold the electrons in our DFT code. If that leaves no O or no metal, the most changed one is added, which is that within 4 Å whose 1s level the defect moves most, up or down. In, Ga and Zn count as bonded to O within 2.65, 2.35 and 2.5 Å, and to H within 2.45, 2.2 and 2.25, and H to O within 1.3.", "film's_making": "The film is modelled by 8 cubic, periodic and stoichiometric cells of 171 atoms, with no surface and no hydrogen of their own. A learned potential cooled each from a melt, at 10 K/ps from 1,900 to 700 K, at no pressure. r²SCAN relaxed the cells to zero pressure, though a cube keeps a shear stress of about 1 GPa, and aged them: it put a vacancy (neutral, and +2) or a proton at each O, or a hydride beside each metal atom, relaxed, undid that and relaxed again, and kept any form that was over 0.04 eV lower with no O–O or metal–metal bond. A wider search can still find lower ones. A sputtered or ALD film isn't made so, and its structure may differ.", "known_errors": "Against PySCF's r²SCAN with all electrons in 11 small molecules, the gradients at In, Ga and Zn were on average 10 to 12% too small with the usual potentials, and 2 to 4% with semicore ones, which free the next s and p shells. With either they were about 4% too small at O, and 3% too large at H. In four cells of amorphous InGaZnO₄, semicore potentials raised In's by 10%, Ga's by 9% and Zn's by 4%. No value here is corrected for that. In five defects' cells with the usual potentials, a cutoff of 600 eV or four k-points moved an element's in r²SCAN by under 1% on average. No larger cell was tried, and no second code has repeated a film.", "lab_check": "Against seven measured couplings of Zn, Ga and O in crystalline oxides and hydroxides, r²SCAN's median miss was 20%, which misses our bar of 15%, LAK's 20% and HSE06's 18%. r²SCAN's were 20 to 26% too small at three Ga, 43% at the one Zn, and up to 17% too large at three O. With semicore potentials, which we tried afterwards, its median miss was 18%. We found none at In or H, or in a film.", "series": "Quadrupole couplings: added H atoms in amorphous In–Ga–Zn oxide (In:Ga:Zn = 1:2:1)", "cell": {"name": "cell 2, site 124", "atoms_with_no_defect": "In18 Ga36 Zn18 O99", "side_Å": 12.88, "film's_density_g/cm³": 5.66}, "charge": "+1", "hydrogen_is": "a hydroxyl", "atoms_within_4_Å_of_the_defect_or_described_below,_by_their_numbers_in_this_cell,_xyz_in_Å": "H 171: 0.00 0.00 0.00; O 83: 0.11 0.09 -0.96; O 123: -0.97 -0.96 1.86; O 85: 0.94 1.21 2.05; In 16: 2.13 0.39 -1.53; Ga 50: -0.72 0.69 2.73; In 12: -0.57 2.04 -2.00; O 109: -2.18 1.94 -0.65; O 115: 2.04 2.33 -0.43; Ga 19: 0.29 -2.38 2.12; O 124: 1.89 -1.48 2.16; Ga 33: 1.32 2.84 1.16; O 79: 1.71 -1.84 -2.30; Ga 32: -2.71 -1.51 1.43; In 11: -0.35 -1.62 -3.05; O 126: -0.71 0.37 -3.40; O 84: 3.49 -0.36 -0.16; Ga 47: 2.30 0.18 2.81; O 114: -1.88 2.07 2.37; O 105: -0.02 -3.62 0.79; O 117: 1.41 2.06 -2.82; O 102: -3.70 -0.02 1.12; O 130: -2.88 -2.71 0.06; Ga 29: -3.79 1.11 -0.38; Zn 64: 3.29 -2.05 0.89", "about_this_form": ["The film doesn't go back once this defect is undone, so its changes include a lasting rearrangement."], "nuclei": [{"nucleus": "²H of atom 171", "is": "a hydroxyl's H", "neighbours_(and_how_many_O_each_metal_has)": "nearest O at 0.967 and 2.31 Å; its O has In at 2.12 Å (6 O), In at 2.31 Å (6 O)", "C_Q_MHz": {"r²SCAN": 0.299, "LAK": 0.3, "HSE06": 0.3}, "η": {"r²SCAN": 0.02, "LAK": 0.02, "HSE06": 0.02}}, {"nucleus": "¹⁷O of atom 83", "is": "a hydroxyl's O", "neighbours_(and_how_many_O_each_metal_has)": "In at 2.12 Å (6 O), In at 2.31 Å (6 O); H at 0.967 Å", "from_the_defect_Å": 0.97, "in_the_perfect_film": "Ga at 1.89 Å (5 O), In at 2.10 Å (5 O), In at 2.18 Å (6 O)", "moved_from_there_Å": 1.82, "in_the_perfect_film_in_r²SCAN": {"C_Q_MHz": 6.13, "η": 0.69}, "C_Q_MHz": {"r²SCAN": -6.56, "LAK": -6.71, "HSE06": -6.64}, "η": {"r²SCAN": 0.23, "LAK": 0.19, "HSE06": 0.24}}, {"nucleus": "¹¹⁵In of atom 16", "is": "the most changed metal within 4 Å", "neighbours": "O at 2.07, 2.12, 2.21, 2.23, 2.24 and 2.40 Å; nearest metal Ga at 3.03 Å", "from_the_defect_Å": 2.66, "in_the_perfect_film": "O at 2.07, 2.10, 2.17, 2.20 and 2.24 Å; nearest metal Ga at 2.94 Å", "moved_from_there_Å": 0.11, "in_the_perfect_film_in_r²SCAN": {"C_Q_MHz": 286, "η": 0.41}, "C_Q_MHz": {"r²SCAN": 173, "LAK": 172, "HSE06": 180}, "η": {"r²SCAN": 0.89, "LAK": 0.88, "HSE06": 0.9}}], "other_atoms_within_4_Å": {"columns": "the atom (and its neighbours), its distance from the defect in Å, C_Q in MHz in the perfect film in r²SCAN, the same here in r²SCAN, LAK and HSE06, and η here in r²SCAN", "rows": ["O 123 (Ga3) 2.31 5.79 5.34 4.95 5.54 0.30", "O 85 (Ga3) 2.56 5.52 5.39 5.00 5.61 0.07", "Ga 50 (4 O) 2.90 7.5 8.7 8.7 9.1 0.95", "In 12 (6 O) 2.91 -82 -150 -151 -157 0.59", "O 109 (In2Ga) 2.99 5.10 5.46 4.99 5.75 0.47", "O 115 (InGa2, was InGa3) 3.13 5.10 5.14 4.90 5.31 0.80", "Ga 19 (4 O) 3.20 13.3 15.1 15.2 15.6 0.44", "O 124 (Ga2Zn) 3.23 5.49 5.78 5.43 5.93 0.79", "Ga 33 (4 O, was 5 O) 3.34 -21.4 17.5 17.5 18.2 0.91", "O 79 (In3Ga, was In2Ga) 3.41 3.95 -2.47 -2.28 -2.62 0.84", "Ga 32 (4 O) 3.42 10.7 9.6 9.7 9.9 0.19", "In 11 (5 O) 3.47 152 223 220 235 0.73", "O 126 (In2Ga) 3.50 5.10 -4.27 -4.05 -4.43 0.64", "O 84 (InGaZn) 3.52 4.78 4.92 4.59 5.11 0.06", "Ga 47 (4 O) 3.64 19.2 -20.5 -20.5 -21.4 0.45", "O 114 (In3Ga) 3.67 3.85 4.18 3.96 4.33 0.93", "O 105 (In2Ga) 3.71 -3.92 3.66 3.41 3.86 0.87", "O 117 (In2GaZn) 3.77 -2.50 -0.76 -0.72 -0.71 0.74", "O 102 (InGa2) 3.86 4.85 4.94 4.59 5.14 0.40", "O 130 (Ga3) 3.96 5.22 5.11 4.76 5.33 0.71", "Ga 29 (4 O) 3.97 17.2 17.5 17.6 18.3 0.98", "Zn 64 (4 O) 3.98 -12.0 13.1 13.3 13.3 0.91"]}, "run_times": ["r²SCAN ground state, with core levels and field gradients, in VASP, 2 runs (171 to 172 atoms): 674 to 745 s each on 16 vCPUs (AMD EPYC, Intel Xeon).", "LAK ground state, with core levels and field gradients, in VASP (172 atoms): 587 s on 16 vCPUs (Intel Xeon).", "HSE06 ground state, with core levels and field gradients, in VASP (172 atoms): 4,215 s on 16 vCPUs (AMD EPYC)."]}